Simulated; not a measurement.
{"material": "amorphous Hf₉₀La₁₀ oxide", "family": "amorphous high-κ oxides", "design": {"base": "Hf", "second": "La", "second_percent": 10, "third": null, "third_percent": 0, "fourth": null, "fourth_percent": 0, "nitrogen": 0}, "nominal_atomic_percent": {"Hf": 30.51, "La": 3.39, "O": 66.1}, "method": "One cell of this glass, which learned potentials quenched from the melt and DFT then relaxed. One cell's values scatter about the glass's. Springs kept the hot anions from pairing. So fast a quench leaves more disorder than a real glass has, and the composition may really crystallise or unmix. VASP then calculated the cells in r²SCAN+rVV10 at one k-point, without spin. A learned potential proposes how the ions follow a strain or a field, and directions in which it slides are pinned. That can leave one cell's modulus a fifth too high. The moduli are Voigt's averages, an upper bound. Neighbours are counted within 1.32 times the cation's usual distance to its three nearest anions, and their means are over the cations. The mean bond length averages each kind of bond's median. The formation energy is from the elements' crystals and molecules, with no correction. The electrons' responses are plain r²SCAN's. The spectrum is of independent electrons on a finer mesh, with the empty bands raised by HSE06's shift. Tauc's line is fitted where α is 30,000 to 200,000 per cm, and no gap is given where it ends well below the cells' lowest transitions. The index is at 633 nm, from ε∞ in a finite field, with that spectrum's dispersion.", "check_against_measurements": {"summary": "Against measurements on dense films and bulk glasses of oxides and oxynitrides, this method's mean error, and its root-mean-square error in a change, were: density 1% low and 5% (45 cases); Young's modulus 18% low and 21% (29 cases); index 1% high and 3% (34 cases); dielectric constant κ 3% low and 37% (76 cases); Tauc gap 13% low and 23% (31 cases, and 1 with no value). Over amorphous materials of all sorts, they were 1% high and 2% for 50 bond lengths, and 1% high and 13% for 53 coordination numbers. No formation energy or thermal conductivity was compared.", "properties": {"density": {"bar": "met", "least_change_taken_as_resolved": "12%"}, "Young's modulus": {"bar": "missed, with an error in a change of 21% (23% among films), against a bar of 11% and 64% for predicting no change", "least_change_taken_as_resolved": "26%"}, "refractive index": {"bar": "missed, with an error in a change of 4.1% among films, against a bar of 3.5% and 19% for predicting no change", "least_change_taken_as_resolved": "7%"}, "dielectric constant κ": {"bar": "missed, with an error in a change of 37% (45% among films), against a bar of 15% and 90% for predicting no change", "least_change_taken_as_resolved": "57%"}, "Tauc gap": {"bar": "missed, with an error in a change of 23%, against a bar of 9% and 39% for predicting no change", "least_change_taken_as_resolved": "26%"}, "mean bond length": {"bar": "missed, with an error in a change of 2.7% among films, against a bar of 2% and 22% for predicting no change", "least_change_taken_as_resolved": "4%"}, "mean coordination number": {"bar": "missed, with an error in a change of 13% (15% among films), against a bar of 10% and 69% for predicting no change", "least_change_taken_as_resolved": "17%"}}}, "atoms_in_the_cell": {"Hf": 31, "La": 2, "O": 65}, "density_g_per_cm3": 9.268, "youngs_modulus_gpa": 148.872, "mean_coordination": 6.424, "mean_bond_length_angstrom": 2.121, "formation_energy_ev_per_atom": -3.757, "static_dielectric_constant": 19.676, "refractive_index": 2.083, "tauc_gap_ev": 5.668, "bulk_modulus_gpa": 140.449, "shear_modulus_gpa": 56.249, "electronic_dielectric_constant": 4.221, "hse06_gap_between_levels_at_gamma_ev": 5.64, "failures": [], "structure_from_the_learned_potential": {"cubic_cell_side_angstrom": 10.743, "positions_angstrom": {"Hf": [[5.195, 0.947, 6.271], [3.631, 7.011, 9.404], [0.497, 9.287, 8.897], [4.685, 8.032, 1.642], [2.004, 8.732, 3.436], [7.895, 2.178, 5.263], [5.165, 1.94, 0.752], [10.069, 8.398, 6.037], [2.186, 0.21, 1.214], [8.692, 5.331, 4.538], [1.778, 5.603, 3.892], [7.089, 10.476, 1.7], [5.545, 5.01, 0.6], [3.851, 8.006, 6.233], [10.234, 1.629, 0.081], [5.113, 5.641, 3.98], [4.922, 10.143, 9.121], [3.401, 2.864, 3.537], [0.336, 7.431, 0.787], [9.768, 5.835, 7.96], [7.815, 7.443, 2.289], [10.175, 10.424, 2.841], [2.634, 2.001, 8.863], [9.921, 2.752, 7.759], [2.387, 5.0, 7.167], [10.556, 2.919, 3.206], [9.153, 4.91, 0.409], [7.882, 7.738, 9.855], [6.761, 9.037, 4.878], [2.218, 4.503, 0.334], [8.094, 10.574, 8.047]], "La": [[1.635, 0.662, 5.634], [6.189, 4.879, 7.419]], "O": [[0.451, 4.45, 7.354], [2.247, 5.487, 9.169], [9.589, 6.434, 5.991], [9.751, 6.621, 9.891], [9.181, 1.311, 9.141], [8.298, 9.259, 6.399], [2.003, 6.507, 5.709], [6.059, 0.272, 10.723], [6.216, 2.7, 6.253], [9.35, 4.057, 9.267], [6.695, 4.984, 4.984], [5.222, 9.6, 6.149], [0.006, 8.955, 4.271], [6.278, 0.672, 8.071], [1.518, 2.659, 4.331], [5.328, 5.884, 9.523], [6.193, 1.317, 2.347], [8.304, 9.56, 3.162], [8.619, 3.359, 3.827], [8.804, 5.687, 2.453], [2.117, 4.189, 2.371], [3.3, 9.417, 1.98], [9.655, 3.169, 1.27], [8.707, 3.905, 6.509], [1.279, 2.85, 10.276], [3.519, 4.61, 4.805], [1.637, 10.728, 3.39], [6.834, 0.446, 5.033], [3.611, 0.744, 10.3], [5.864, 9.083, 3.022], [5.926, 6.417, 2.25], [8.935, 1.272, 6.7], [6.556, 3.369, 0.277], [3.44, 1.65, 1.939], [4.033, 6.238, 7.377], [0.159, 7.544, 7.758], [1.593, 8.032, 10.077], [0.391, 5.38, 0.737], [0.306, 9.94, 7.042], [9.273, 9.28, 9.238], [9.888, 1.212, 4.133], [6.739, 8.509, 0.798], [0.971, 0.182, 10.14], [3.61, 6.235, 0.699], [6.728, 9.07, 8.816], [10.724, 4.786, 4.134], [3.617, 8.679, 8.137], [1.003, 1.845, 7.693], [7.447, 6.028, 0.289], [4.42, 8.61, 10.472], [3.54, 7.105, 3.402], [3.655, 0.606, 7.706], [2.59, 9.186, 5.291], [3.963, 3.531, 10.648], [0.555, 1.366, 1.815], [8.988, 0.368, 1.18], [4.891, 4.059, 2.566], [0.741, 9.343, 1.605], [1.048, 7.03, 2.692], [3.844, 1.495, 4.929], [7.926, 7.336, 4.298], [9.217, 8.09, 1.008], [3.434, 3.386, 7.675], [5.48, 7.296, 5.268], [7.811, 6.427, 8.19]]}}, "structure_relaxed_by_dft": {"cubic_cell_side_angstrom": 10.707, "positions_angstrom": {"Hf": [[5.197, 0.958, 6.261], [3.572, 6.999, 9.371], [0.54, 9.26, 8.855], [4.674, 8.014, 1.63], [2.005, 8.705, 3.425], [7.905, 2.151, 5.225], [5.147, 1.937, 0.756], [10.059, 8.352, 6.018], [2.173, 0.212, 1.212], [8.659, 5.306, 4.53], [1.765, 5.581, 3.859], [7.061, 10.446, 1.711], [5.525, 5.004, 0.581], [3.841, 8.015, 6.228], [10.194, 1.612, 0.079], [5.085, 5.63, 3.952], [4.9, 10.111, 9.082], [3.387, 2.845, 3.532], [0.316, 7.408, 0.791], [9.752, 5.81, 7.946], [7.784, 7.426, 2.292], [10.137, 10.387, 2.843], [2.686, 2.051, 8.864], [9.907, 2.735, 7.725], [2.379, 4.99, 7.104], [10.522, 2.916, 3.177], [9.104, 4.886, 0.408], [7.86, 7.72, 9.824], [6.746, 8.992, 4.887], [2.193, 4.492, 0.326], [8.084, 10.533, 8.022]], "La": [[1.642, 0.676, 5.637], [6.138, 4.852, 7.394]], "O": [[0.457, 4.43, 7.303], [2.218, 5.442, 9.127], [9.558, 6.4, 5.987], [9.718, 6.592, 9.88], [9.138, 1.302, 9.111], [8.286, 9.209, 6.378], [1.962, 6.516, 5.663], [6.032, 0.267, 10.706], [6.225, 2.687, 6.238], [9.332, 4.034, 9.23], [6.656, 4.963, 4.957], [5.23, 9.557, 6.213], [0.015, 8.91, 4.248], [6.27, 0.684, 8.065], [1.511, 2.66, 4.334], [5.286, 5.856, 9.474], [6.18, 1.339, 2.357], [8.271, 9.517, 3.176], [8.582, 3.354, 3.781], [8.776, 5.671, 2.433], [2.078, 4.145, 2.364], [3.289, 9.389, 1.961], [9.61, 3.151, 1.262], [8.706, 3.874, 6.445], [1.271, 2.826, 10.256], [3.5, 4.601, 4.801], [1.628, 10.697, 3.376], [6.815, 0.425, 5.024], [3.597, 0.728, 10.271], [5.839, 9.053, 3.026], [5.906, 6.392, 2.234], [8.93, 1.246, 6.678], [6.536, 3.362, 0.242], [3.427, 1.643, 1.934], [3.985, 6.259, 7.356], [0.183, 7.509, 7.747], [1.602, 7.98, 10.06], [0.385, 5.35, 0.739], [0.304, 9.91, 7.008], [9.268, 9.237, 9.197], [9.839, 1.218, 4.13], [6.708, 8.489, 0.805], [0.955, 0.163, 10.124], [3.591, 6.19, 0.692], [6.707, 9.041, 8.794], [10.677, 4.779, 4.109], [3.515, 8.688, 8.126], [1.037, 1.858, 7.698], [7.403, 6.011, 0.28], [4.416, 8.568, 10.423], [3.529, 7.069, 3.372], [3.656, 0.636, 7.69], [2.601, 9.182, 5.266], [3.918, 3.47, 10.533], [0.546, 1.363, 1.822], [8.954, 0.356, 1.185], [4.839, 4.048, 2.521], [0.73, 9.31, 1.602], [1.049, 7.006, 2.667], [3.845, 1.479, 4.906], [7.901, 7.3, 4.301], [9.169, 8.085, 1.005], [3.476, 3.41, 7.606], [5.449, 7.271, 5.243], [7.791, 6.39, 8.17]]}}, "run_times": ["melt and quench on the learned potential PET-MAD-S 1.6, 3 runs (100 atoms): 3,372 to 4,160 s each on 4 vCPUs (Intel Xeon).", "r²SCAN+rVV10 relaxation in VASP, 6 runs (98 to 103 atoms): 392 to 851 s each on 16 vCPUs (AMD EPYC, Intel Xeon).", "r²SCAN response to a field in VASP, 4 runs (98 to 100 atoms): 1,758 to 3,308 s each on 16 vCPUs (AMD EPYC).", "r²SCAN+rVV10 force constants in VASP, 4 runs (98 to 100 atoms): 791 to 1,773 s each on 16 vCPUs (AMD EPYC, Intel Xeon).", "r²SCAN+rVV10 elastic constants in VASP, 6 runs (98 to 103 atoms): 1,070 to 2,668 s each on 16 vCPUs (AMD EPYC, Intel Xeon).", "HSE06 levels in VASP, 4 runs (98 to 100 atoms): 234 to 376 s each on 16 vCPUs (AMD EPYC, Intel Xeon).", "r²SCAN optical spectrum in VASP, 4 runs (98 to 100 atoms): 678 to 1,251 s each on 16 vCPUs (AMD EPYC, Intel Xeon).", "melt and quench on the learned potential PET-MAD-S 1.6 (with VASP's single points, to correct its pressure), 3 runs (98 to 103 atoms): 6,400 to 6,987 s each on 4 vCPUs (AMD EPYC)."]}